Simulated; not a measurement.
{"formula": "Ti3AgN", "space_group": "Cmcm", "property": "optical response and colour of a metal", "method": {"name": "r²SCAN", "program": "dft", "known_error": "In our tests on 21 metals, its reflectance near 633 nm missed the measured one by 4 percentage points in the median, but by 19 to 28 in copper, TiN and AuAl₂, and in an earlier test by 38 in VN."}, "notes": ["The spectrum is that of independent particles, without local fields or spin–orbit coupling. The free electrons' damping isn't calculated, but taken as 0.1 eV. The transitions between bands are smeared by 0.1 eV, and their lifetimes, which would smooth peaks and dips, are left out.", "A reflectance is a flat surface's at normal incidence, and the colour is that of its mirror reflection in daylight. They and ε are means over polarisations. The film is free-standing and has that mean ε, and the sunlight is AM1.5G. The sphere is far smaller than the wavelength, and a value for a range is a mean over photon energy.", "r²SCAN puts the filled d bands of Ag too high, so any transitions from them begin too low, in a true metal by some tenths of an eV.", "The lowest plasmon is taken as the first energy at which ε₁ rises through zero with an ε₂ under 2, or under 5 if that zero is sharp. The strongest peak of energy loss can lie far higher. Over 8 eV ε₁ often grazes zero, so the plasmon can be many eV wide, and another zero could have counted. Its energy hasn't been tested against measurement."], "values": {"unscreened_plasma_energy_of_free_electrons_eV": 2.92, "least_unscreened_plasma_energy_over_polarisations_eV": 2.21, "polarisation_of_plasmon_and_onset": "along a", "lowest_plasmon_eV": 14.1, "interband_onset_eV": null, "reflectance_percent": {"450 nm": 49, "550 nm": 52, "633 nm": 57, "650 nm": 58}, "permittivity_at_633_nm": {"ε1": -3.1, "ε2": 20}, "interband_ε2": {"0.5 eV": 42, "0.75 eV": 44, "1 eV": 33, "1.25 eV": 26, "1.5 eV": 29, "2 eV": 19, "3 eV": 11, "5 eV": 7.6}, "plasmonic_quality_−ε1/ε2_at_633_nm": 0.16, "colour_CIELAB": {"L*": 78, "a*": 2, "b*": 4, "C*": 4}, "sunlight_absorbed_by_an_opaque_piece_percent": 44, "daylight_through_a_10_nm_film_percent": 26, "width_of_hyperbolic_range_eV": 0.0, "absorption_of_a_small_sphere_in_water_um2_per_um3": {"400 to 700 nm": 17, "700 to 1350 nm": 4.8}, "mean_interband_ε2_from_800_to_2500_nm": 34}, "structure": {"cell": {"a": 3.056, "b": 11.126, "c": 8.372}, "sites": [["Ti", "4c", 0, 0.036, 0.25], ["Ti", "8f", 0, 0.381, 0.0435], ["Ag", "4c", 0, 0.7459, 0.25], ["N", "4a", 0, 0, 0]], "relaxed_in": "r²SCAN", "starting_structure": "a guess, made by putting other elements into a structure that a learned potential had relaxed, and scaling its cell"}, "ground_state": {"method": "r²SCAN", "program": "dft", "energy_above_hull_meV_per_atom": 58, "magnetic_order": "none"}, "notes_on_the_results": {"notes": ["The free electrons' plasma energy is 2.92 eV (3.4 along a, 2.2 along b and 3.1 along c). The plasmon is given for light polarised along a, where the crystal conducts best. That polarisation's ε₁ first rises through zero at 1.22 eV, but with an ε₂ of 27 that is too damped to count as a plasmon. The lowest zero that is sharp, or has little loss, is the plasmon at 14.10 eV.", "For light polarised along a, the ε₂ of the transitions between bands is already over 1 at 0.3 eV, the lowest energy that is looked at, so no onset is given. A clear window, in which it stays under 1 just above the plasmon, is looked for only where the plasmon lies under 5 eV.", "At 633 nm, depending on the polarisation, it reflects 55% along a, 59% along b and 57% along c, a contrast of 4 points.", "The absorption of a small sphere of it in water has no strong, clear peak between 0.5 and 5 eV, but rises to 50 μm² per μm³ by 5 eV. The sphere's plasmon needs ε₁ near −3.5 and a small ε₂.", "From 0.32 eV to 1.21 eV, ε₁ is negative for one polarisation and positive for another, and that is the widest of several such stretches. But to count as hyperbolic it has to be larger in size than ε₂ in both, and no such range is 0.05 eV wide. Within that stretch it comes nearest at 0.53 eV, where ε is −19 + 53i along a, 17 + 51i along b and −1.4 + 36i along c."]}, "run_times": {"this_property": ["r²SCAN single point with independent-particle optics (10 atoms, 432 k-points, 216-point k-mesh for the optics, 137 bands, k·p interpolation between the k-points): 94 s on 4 vCPUs (AMD EPYC)."]}}